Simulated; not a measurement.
{"formula": "CuHgPu2O8", "space_group": "P2/m", "property": "magnetic ground state among collinear orders", "method": {"name": "r²SCAN+U (U = 1 eV on Pu)", "program": "dft", "known_error": "Our tests don't give its error for the magnetic order of a compound of Np or Pu, and it can choose the wrong order, or give one to a crystal that really has none."}, "notes": ["The moments are spins alone, and a site's is that within a sphere whose radius is about 0.4 of its atom's shortest bond.", "A label such as O1 counts that element's sites, in the structure's order.", "The values with spin–orbit coupling rest on a further run, with no atom moved and the spins started along c. All the others leave it out. A small change in an actinide's spin doesn't show that the coupling matters little.", "r²SCAN binds monovalent Cu in oxides too weakly against divalent Cu and the metal, by about 0.1 eV for each Cu atom in our test against measurement. So it makes Cu₂O unstable against CuO and Cu, though the real one is stable.", "The moments on plutonium are the spins alone, without the orbital moment, which opposes the spin and is usually as large or larger. The real moments on plutonium, and their order, may be quite different, or they may vanish."], "caution": "Some of these results are doubtful; see the notes after them.", "structure": {"cell": {"a": 4.698, "b": 7.287, "c": 4.76, "beta": 93.62}, "sites": [["Cu", "1a", 0, 0, 0], ["Hg", "1b", 0, 0.5, 0], ["Pu", "2l", 0.5, 0.2391, 0.5], ["O", "2m", 0.303, 0, 0.2738], ["O", "2n", 0.3252, 0.5, 0.2944], ["O", "4o", 0.223, 0.2264, 0.7534]], "relaxed_in": "r²SCAN+U (U = 1 eV on Pu)", "starting_structure": "a calculated one from the Alexandria database"}, "values": {"magnetic_order": "antiferromagnetic", "kind_of_order_is_decided_in_this_method": true, "net_moment_μB_per_formula_unit": 0.0, "site_moments_μB": {"Cu": [0.61, -0.61], "Pu": [1.85, -1.85], "O1": [0.1, -0.1], "O2": [0.04, -0.04], "O3": [0.11, -0.11]}, "with_spin_orbit": {"sizes_of_spin_moments_μB": {"Cu": 0.6, "Pu": 1.71}}, "without_it_on_the_same_k_points": {"sizes_of_spin_moments_μB": {"Cu": 0.61, "Pu": 1.85}}, "list_of_orders": [{"order": "the ground state's order (spins opposed in none of the Pu–Pu pairs at 3.48 Å, all of the Cu–Pu pairs at 3.68 Å, none of the Pu–Pu pairs at 3.80 Å, none of the Cu–Pu pairs at 3.86 Å and all of the Cu–Cu pairs at 4.71 Å)", "energy_meV_per_magnetic_atom": -9.5}, {"order": "spins opposed in none of the Pu–Pu pairs at 3.48 Å, all of the Cu–Pu pairs at 3.68 Å, all of the Pu–Pu pairs at 3.80 Å, none of the Cu–Pu pairs at 3.86 Å and all of the Cu–Cu pairs at 4.71 Å", "energy_meV_per_magnetic_atom": -3.2}, {"order": "parallel spins", "energy_meV_per_magnetic_atom": 0}, {"order": "Cu opposed to Pu (spins opposed in none of the Pu–Pu pairs at 3.48 Å, all of the Cu–Pu pairs at 3.68 Å, none of the Pu–Pu pairs at 3.80 Å, all of the Cu–Pu pairs at 3.86 Å and none of the Cu–Cu pairs at 4.71 Å)", "energy_meV_per_magnetic_atom": 4.9}, {"order": "spins opposed in all of the Pu–Pu pairs at 3.48 Å, half of the Cu–Pu pairs at 3.68 Å, none of the Pu–Pu pairs at 3.80 Å, half of the Cu–Pu pairs at 3.86 Å and none of the Cu–Cu pairs at 4.71 Å", "energy_meV_per_magnetic_atom": 9.2}]}, "ground_state": {"method": "r²SCAN+U", "program": "dft", "energy_above_hull_meV_per_atom": 148}, "notes_on_the_results": {"notes": ["By their coarse meshes of k-points, the list's energies can be several meV off.", "The crystal's relaxation began in space group Cmmm with 12 atoms in the primitive cell, and didn't keep that symmetry.", "Spins are parallel out to 3.48 Å, and opposed in all of the Cu–Pu pairs at 3.68 Å and in none of the Pu–Pu pairs at 3.80 Å. The spins form alternating (101) layers, 3.2 Å apart.", "This is the lowest state found from 18 collinear starts. The list's distances and energies, per Cu or Pu atom, are from rougher runs with fewer k-points, on the structure relaxed from parallel spins. With the two compared states relaxed and with the full k-points, this state lies 10.4 meV per Cu or Pu atom below parallel spins. The list leaves out further states, from +1.0 up.", "The electrons with a U may settle in several states, and this is the lowest that a search found in this cell. The orbitals with a U have less symmetry than the starting structure, and the atoms were free to follow. An order of f orbitals can distort a crystal far more here than it really does. A run that starts from free atoms' orbitals, with high parallel spins, ends instead in a metal. That lies 7 meV per atom above the lowest state that a search of the orbitals finds, with both on a starting guess that a learned potential had relaxed and DFT hadn't.", "The crystal has moments on Cu, which has no U, and in our tests on such compounds the gap in r²SCAN+U was typically a third of HSE06's."]}}